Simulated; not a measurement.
{"formula": "RbCeTeSe", "space_group": "R3m", "property": "magnetic ground state among collinear orders", "method": {"name": "r²SCAN+rVV10", "program": "dft", "known_error": "On compounds of Ce, Yb and the actinides in our tests, it told rightly whether a magnet has a net moment or is an antiferromagnet in 29 of 41, and gave moments to 30 of 43 that have no magnetic order. Its competing phases and elements may have used any of our builds. Put on one zero, their energies agreed within 0.13 meV per atom in nine of ten, but about one magnetic run in fifty ended in another state."}, "notes": ["The moments are spins alone, and a site's is that within a sphere whose radius is about 0.4 of its atom's shortest bond.", "The values with spin–orbit coupling rest on a further run, with no atom moved and the spins started along c. All the others leave it out. A small change in Ce's spin doesn't show that the coupling matters little.", "r²SCAN leaves the 4f electron of trivalent Ce at the Fermi level, which can make an insulator a metal. A partly filled 4f shell has several states in r²SCAN, and a calculation can end in one that is up to 0.1 eV per atom above the lowest.", "The nearest spins form triangles, whose three spins can't all be opposed. So a non-collinear order, which this search leaves out, may be lower.", "The moment on Ce is the spin alone, without the orbital moment, which opposes the spin and is usually larger."], "caution": "Some of these results are doubtful; see the notes after them.", "values": {"magnetic_order": "antiferromagnetic", "kind_of_order_is_decided_in_this_method": false, "net_moment_μB_per_formula_unit": 0.0, "site_moments_μB": {"Ce": [1.03, -1.03]}, "with_spin_orbit": {"sizes_of_spin_moments_μB": {"Ce": 1.01}}, "without_it_on_the_same_k_points": {"sizes_of_spin_moments_μB": {"Ce": 1.03}}, "list_of_orders": [{"order": "the ground state's order (spins opposed in 2/3 of the Ce–Ce pairs at 4.52 Å and 2/3 at 8.57 Å)", "energy_meV_per_magnetic_atom": -0.4}, {"order": "spins opposed in 2/3 of the Ce–Ce pairs at 4.52 Å and 1/3 at 8.57 Å", "energy_meV_per_magnetic_atom": -0.4}, {"order": "spins opposed in none of the Ce–Ce pairs at 4.52 Å and all at 8.57 Å", "energy_meV_per_magnetic_atom": 0.0}, {"order": "parallel spins", "energy_meV_per_magnetic_atom": 0}]}, "structure": {"cell": {"a": 4.523, "c": 24.492}, "sites": [["Rb", "3a", 0, 0, 0], ["Ce", "3a", 0, 0, 0.49], ["Te", "3a", 0, 0, 0.2319], ["Se", "3a", 0, 0, 0.7616]], "relaxed_in": "r²SCAN+rVV10", "starting_structure": "a calculated one from the Open Quantum Materials Database"}, "ground_state": {"method": "r²SCAN+rVV10", "program": "dft", "energy_above_hull_meV_per_atom": 11}, "notes_on_the_results": {"notes": ["By their coarse meshes of k-points, the list's energies can be several meV off.", "The lowest orders that were compared lie within 1 meV per magnetic atom of each other, so in this method the crystal would order only below about 10 K, if at all, unless other pairs of spins couple more strongly.", "The magnetic order is undecided, since the lowest states are too close to rank with confidence. One of them has a net moment of 1.0 μB per formula unit, and the values are for another. Spins are opposed in 2/3 of the Ce–Ce pairs at 4.52 Å. The spins form alternating (012) layers, 3.7 Å apart.", "This is the lowest state found from five collinear starts. The list's distances and energies, per Ce, are from rougher runs with fewer k-points, on the structure relaxed from parallel spins. With the two compared states relaxed and with the full k-points, this state lies 0.7 meV per Ce below parallel spins. The list leaves out the state without moments, which lies at +665.", "Beside the open 4f shell of trivalent Ce, the gap in r²SCAN+rVV10 usually opens at the 4f levels, and one of this size was typically a third of HSE06's in our tests."]}}